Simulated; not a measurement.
{"formula": "Ba2PtAu3Ge4", "space_group": "P-4m2", "property": "optical response and colour of a metal", "method": {"name": "r²SCAN", "program": "dft", "known_error": "In our tests on 21 metals, its reflectance near 633 nm missed the measured one by 4 percentage points in the median, but by 19 to 28 in copper, TiN and AuAl₂, and in an earlier test by 38 in VN."}, "notes": ["The spectrum is that of independent particles, without local fields or spin–orbit coupling. The free electrons' damping isn't calculated, but taken as 0.1 eV. The transitions between bands are smeared by 0.1 eV, and their lifetimes, which would smooth peaks and dips, are left out.", "A reflectance is a flat surface's at normal incidence, and the colour is that of its mirror reflection in daylight. They and ε are means over polarisations. The film is free-standing and has that mean ε, and the sunlight is AM1.5G. The sphere is far smaller than the wavelength, and a value for a range is a mean over photon energy. The dip is the lowest clear local minimum from 390 to 750 nm, and its place is only rough.", "r²SCAN puts the filled d bands of Au too high, so any transitions from them begin too low, in a true metal by some tenths of an eV.", "The lowest plasmon is taken as the first energy at which ε₁ rises through zero with an ε₂ under 2, or under 5 if that zero is sharp. The strongest peak of energy loss can lie far higher. Over 8 eV ε₁ often grazes zero, so the plasmon can be many eV wide, and another zero could have counted. Its energy hasn't been tested against measurement."], "structure": {"cell": {"a": 4.623, "c": 10.472}, "sites": [["Ba", "2g", 0, 0.5, 0.25], ["Pt", "1a", 0, 0, 0], ["Au", "1b", 0.5, 0.5, 0], ["Au", "2g", 0, 0.5, 0.6255], ["Ge", "1c", 0.5, 0.5, 0.5], ["Ge", "1d", 0, 0, 0.5], ["Ge", "2g", 0, 0.5, 0.8851]], "relaxed_in": "r²SCAN", "starting_structure": "a calculated one from the Alexandria database"}, "values": {"unscreened_plasma_energy_of_free_electrons_eV": 4.69, "least_unscreened_plasma_energy_over_polarisations_eV": 2.75, "polarisation_of_plasmon_and_onset": "across c", "lowest_plasmon_eV": 12.11, "interband_onset_eV": null, "reflectance_percent": {"450 nm": 43, "550 nm": 56, "633 nm": 52, "650 nm": 52}, "permittivity_at_633_nm": {"ε1": -1.5, "ε2": 15}, "dip_in_reflectance": {"wavelength_nm": 620, "reflectance_percent": 51}, "interband_ε2": {"0.5 eV": 51, "0.75 eV": 25, "1 eV": 32, "1.25 eV": 23, "1.5 eV": 16, "2 eV": 15, "3 eV": 8.9, "5 eV": 7.2}, "plasmonic_quality_−ε1/ε2_at_633_nm": 0.1, "colour_CIELAB": {"L*": 79, "a*": -8, "b*": 10, "C*": 13}, "sunlight_absorbed_by_an_opaque_piece_percent": 40, "daylight_through_a_10_nm_film_percent": 29, "width_of_hyperbolic_range_eV": 0.0, "absorption_of_a_small_sphere_in_water_um2_per_um3": {"400 to 700 nm": 22, "700 to 1350 nm": 6.7}, "mean_interband_ε2_from_800_to_2500_nm": 27}, "ground_state": {"method": "r²SCAN", "program": "dft", "energy_above_hull_meV_per_atom": 55, "magnetic_order": "none"}, "notes_on_the_results": {"notes": ["The free electrons' plasma energy is 4.69 eV (5.4 across c and 2.7 along c). The plasmon is given for light polarised across c, where the crystal conducts best. That polarisation's ε₁ first rises through zero at 4.59 eV, but with an ε₂ of 5.8 that is too damped to count as a plasmon. The lowest zero that is sharp, or has little loss, is the plasmon at 12.11 eV.", "For light polarised across c, the ε₂ of the transitions between bands is already over 1 at 0.3 eV, the lowest energy that is looked at, so no onset is given. A clear window, in which it stays under 1 just above the plasmon, is looked for only where the plasmon lies under 5 eV.", "At 633 nm, by axis, ε is −4.1 + 14i across c and 3.8 + 15i along c. Depending on the polarisation, it reflects 55% across c and 46% along c, a contrast of 9 points.", "The absorption of a small sphere of it in water has no strong, clear peak between 0.5 and 5 eV, but rises to 57 μm² per μm³ by 5 eV. The sphere's plasmon needs ε₁ near −3.5 and a small ε₂.", "From 2.62 eV to 4.58 eV, ε₁ is negative for one polarisation and positive for another, and that is the widest of several such stretches. But to count as hyperbolic it has to be larger in size than ε₂ in both, and no such range is 0.05 eV wide. Within that stretch it comes nearest at 2.76 eV, where ε is −3.1 + 8.9i across c and 2.3 + 6.6i along c."]}, "run_times": {"this_property": ["r²SCAN single point with independent-particle optics (10 atoms, 294 k-points, 147-point k-mesh for the optics, 157 bands, k·p interpolation between the k-points): 95 s on 4 vCPUs (AMD EPYC)."]}}